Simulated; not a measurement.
{"formula": "Y5Si4", "space_group": "P4_12_12", "property": "electric field gradients and quadrupole couplings", "method": {"name": "r²SCAN", "program": "dft", "known_error": "In our tests on 74 crystals, none a known magnet or with a U, 83 quadrupole couplings lay typically 10% from the measured ones, but small ones can be far off, and in four salts with nearly degenerate d orbitals Fe's Mössbauer splittings were mostly 1.6 to 3 times too large."}, "notes": ["The gradients are for atoms at rest. Vzz is the tensor's principal value of largest size. A site's number counts its element's sites in the structure's order.", "The gradients are those of the magnetic state, whose order, uneven filling of the orbitals or slight distortion can give a site a gradient or an asymmetry that the structure's symmetry forbids. Where it makes a site's atoms differ, the largest is given."], "caution": "Some of these results are doubtful; see the notes after them.", "values": {"sites": {"Y1": {"Vzz_1e21_V_per_m2": -1.58, "asymmetry": 0.21}, "Y2": {"Vzz_1e21_V_per_m2": 4.56, "asymmetry": 0.89}, "Y3": {"Vzz_1e21_V_per_m2": 3.04, "asymmetry": 0.83}, "Si1": {"Vzz_1e21_V_per_m2": 3.24, "asymmetry": 0.65, "Vzz_axis": "at 12° to its shortest bond (to Si)"}, "Si2": {"Vzz_1e21_V_per_m2": -3.48, "asymmetry": 0.78, "Vzz_axis": "at 80° to its shortest bond (to Si)"}}}, "structure": {"cell": {"a": 7.682, "c": 14.254}, "sites": [["Y", "4a", 0.1849, 0.1849, 0], ["Y", "8b", 0.0093, 0.6323, 0.7052], ["Y", "8b", 0.0132, 0.1352, 0.6232], ["Si", "8b", 0.0655, 0.2917, 0.8105], ["Si", "8b", 0.1615, 0.8004, 0.9407]], "relaxed_in": "r²SCAN", "starting_structure": "a guess, made by putting other elements into another crystal's structure, and relaxing or resizing it with learned potentials"}, "ground_state": {"method": "r²SCAN", "program": "dft", "energy_above_hull_meV_per_atom": 11, "magnetic_order": "ferromagnetic", "kind_of_order_is_decided_in_this_method": false}, "notes_on_the_results": {"notes": ["By Löwdin's projections, Si1's p orbital along the axis of Vzz holds 0.94 electrons, and the two across it 1.15 each on average; Si2's p orbital along the axis of Vzz holds 1.17 electrons, and the two across it 1.03 each on average. These counts move charge from anions to cations, so they compare only between sites with like neighbours, and to about 0.03 electron. In our tests such counts followed large changes of a gradient, but not always those of about 10%.", "At Y1, Y2 and Y3, a coarser mesh of k-points may change the gradient by up to a quarter, or by 0.04 × 10²¹ V/m² where it is small.", "Where the asymmetry is near 1, Vzz's sign and axis say little.", "The remaining notes are on the crystal's structure and ground state.", "The magnetic order is undecided, since the lowest states are too close to rank with confidence. DFT often gives a metal weak moments that the real one lacks, so this one's may not be real."]}, "run_times": {"this_property": ["r²SCAN single point with electric field gradients, 2 runs (36 atoms, spin-polarised): 3.5 min (64 k-points) and 4.6 min (128 k-points) on 16 vCPUs (AMD EPYC).", "r²SCAN single point (36 atoms, 128 k-points, spin-polarised): 6.1 min on 16 vCPUs (AMD EPYC).", "Together these used 3.8 vCPU-hours."]}}